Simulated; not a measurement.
{"case": "Cd in place of Ga or In at the interface of In₀.₅Ga₀.₅P on GaAs(001)", "method": "The results below are calculated by density functional theory, and not measured. Each follows the name of its functional. The learned potential PET-MAD relaxed 103 starting structures. From its lowest and displacements of the best, r²SCAN in our DFT code (PAW, 500 eV, Gaussian smearing of 0.1 eV) relaxed 22 to 0.02 eV/Å on a shifted 3×3 k-mesh, and gave the listed sites' values on 7×7. The cell keeps the clean superlattice's size. HSE06, also in our DFT code, ran on the whole cell at r²SCAN's structures. Its value is its difference from r²SCAN on 2×2, added to r²SCAN's. Taking that on 2×2 with another shift instead moves the energies and shifts that are given by up to 0.03 eV. For 3 of HSE06's sites our DFT code warned that a state with a gap or unpaired electrons might lie lower, which wasn't pursued. Band edges are the bulk crystal's in the same functional, placed in the cell by the potential at its atoms. For the lower density, only each region's lowest site, and any undistorted rival of a distorted one, were relaxed again by r²SCAN in a wider cell, with spin where they had it and values on 4×4. The meshes leave a change of under about 0.03 eV between the densities unresolved. A site has spin only where a moment is given. Nothing has spin–orbit coupling.", "check_against_measurements": "Eight partition energies, of B, P and As between Si or Ge and SiGe and of Be and Zn at junctions on GaAs and InP, were compared with values worked out from measured concentrations, after scaling to the measured alloy where that differed. r²SCAN had the preferred side right in all eight and missed them by 0.05 eV (root mean square), and HSE06 by 0.07 eV, against 0.12 eV for guessing no preference. Arsenic was tested only against Ge, and the values on Si are means over two ordered alloys, of which that with 25% Ge gave P no preference. No measurement tested the segregation energies to the interface itself, the shifts, the offsets, any interstitial, any other dopant or host, or any other sort of junction.", "numerical_checks": "In 13 cases at such junctions, r²SCAN single points in VASP came within 0.02 eV of our DFT code's for one segregation energy each and any shift, and a finer k-mesh moved those by up to 0.02 eV. A longer search found no lower site for that energy. In eight more, with Li, Na, Cu, Br, Tl, Pb, Sc and Cd, r²SCAN in VASP came within 0.03 eV.", "limits": "This is one ordered interface at 0 K, with one dopant atom in each cell. It has no steps, dislocations, vacancies, clusters or second phases, which can dominate a real sample, and nothing tests whether so much of the dopant would dissolve.", "interface": "Calculated figures here are r²SCAN's, unless another method is named. The cell is a coherent (001) superlattice of 30 Å of GaAs and 27 Å of In₀.₅Ga₀.₅P, in the zinc-blende structure, at r²SCAN's lattice constant of GaAs (a = 5.667 Å). The In₀.₅Ga₀.₅P is compressed by 0.2% in the plane. The In₀.₅Ga₀.₅P is an ordered stand-in for the random alloy, in which every P has two In and two Ga neighbours. Its cations have the CuAu order, along an axis in the interface's plane. At both interfaces the GaAs ends in As, which bonds to In and Ga. The atoms and the period were relaxed in r²SCAN from the ideal lattice's sites. No intermixed or stepped interface was tried, and there are no dislocations.", "definitions": "The segregation energy is that of the cell with Cd on the lowest site found at the interface, less that with it on the lowest found in one side's interior, both in place of Ga or In. It is negative where the dopant prefers the interface, which reaches from about 5.2 Å under the boundary to 2.9 Å over it. The boundary is the height at which GaAs, below, meets In₀.₅Ga₀.₅P. The energies in sites count from that lowest site at the interface. Every cell is neutral and has one dopant, so in an interior too the dopants form a sheet. Its carriers can pass to the other side, 1 to 2 nm away, so that reference isn't a bulk crystal's at a set Fermi level. The shift is the rise that the dopant gives to the bands of In₀.₅Ga₀.₅P against those of GaAs, from the electrostatic potential at each side's deep atoms, followed along its slope to the boundary. Only one of the cell's two interfaces is doped. An offset is the edge of In₀.₅Ga₀.₅P less that of GaAs. Sites that replace different atoms are compared at the chemical potentials that the crystals GaAs, GaP and InP set. It wasn't tried in place of As or P or as an interstitial, where it may lie lower.", "dopant_density_in_1e14_per_cm2": 1.56, "segregation_energy_eV": {"from the interior of GaAs": {"r2SCAN": -0.1, "HSE06": -0.1}, "from the interior of In₀.₅Ga₀.₅P": {"r2SCAN": -0.15, "HSE06": -0.2}}, "band_offset_shift_eV": {"r2SCAN": null, "HSE06": null}, "lowest_site_at_the_interface": {"relaxed_in": "r2SCAN", "place": "the first atomic layer of In₀.₅Ga₀.₅P", "sort": "in place of Ga", "height_over_the_boundary_A": 0.9, "neighbours": "2 P at 2.50 Å and 2 As at 2.63 to 2.64 Å", "replaces_atom": 87}, "partition_energy_eV": {"inside In₀.₅Ga₀.₅P less inside GaAs": {"r2SCAN": 0.04, "HSE06": 0.1}}, "band_offsets_eV": {"r2SCAN": {"clean": {"valence": -0.23, "conduction": 0.2}}, "HSE06": {"clean": {"valence": -0.27, "conduction": 0.16}}}, "at_a_lower_density_in_r2SCAN": {"dopant_density_in_1e14_per_cm2": 0.78, "segregation_energy_eV": {"from the interior of GaAs": -0.1, "from the interior of In₀.₅Ga₀.₅P": -0.13}, "band_offset_shift_eV": null, "neighbours_at_the_interface": "2 P at 2.51 Å and 2 As at 2.62 Å"}, "sites": [{"relaxed_in": "r2SCAN", "place": "the interior of GaAs", "sort": "in place of Ga", "height_over_the_boundary_A": -16.3, "neighbours": "4 As at 2.57 Å", "replaces_atom": 37, "counts_as_the_interface": false, "energy_eV": {"r2SCAN": 0.1, "HSE06": 0.1}}, {"relaxed_in": "r2SCAN", "place": "the eighth atomic layer of GaAs", "sort": "in place of Ga", "height_over_the_boundary_A": -10.7, "neighbours": "4 As at 2.57 Å", "replaces_atom": 55, "counts_as_the_interface": false, "energy_eV": {"r2SCAN": 0.1}}, {"relaxed_in": "r2SCAN", "place": "the fourth atomic layer of GaAs", "sort": "in place of Ga", "height_over_the_boundary_A": -5.0, "neighbours": "4 As at 2.58 Å", "replaces_atom": 71, "counts_as_the_interface": true, "energy_eV": {"r2SCAN": 0.05}, "band_offset_shift_eV": {"r2SCAN": null}}, {"relaxed_in": "r2SCAN", "place": "the second atomic layer of GaAs", "sort": "in place of Ga", "height_over_the_boundary_A": -2.1, "neighbours": "4 As at 2.57 to 2.60 Å", "replaces_atom": 79, "counts_as_the_interface": true, "energy_eV": {"r2SCAN": 0.04, "HSE06": 0.04}, "band_offset_shift_eV": {"r2SCAN": null, "HSE06": null}}, {"relaxed_in": "r2SCAN", "place": "the first atomic layer of In₀.₅Ga₀.₅P", "sort": "in place of In", "height_over_the_boundary_A": 0.8, "neighbours": "2 P at 2.50 Å and 2 As at 2.61 Å", "replaces_atom": 85, "counts_as_the_interface": true, "energy_eV": {"r2SCAN": 0.11}, "band_offset_shift_eV": {"r2SCAN": null}}, {"relaxed_in": "r2SCAN", "place": "the first atomic layer of In₀.₅Ga₀.₅P", "sort": "in place of Ga", "height_over_the_boundary_A": 0.9, "neighbours": "2 P at 2.50 Å and 2 As at 2.63 to 2.64 Å", "replaces_atom": 87, "counts_as_the_interface": true, "energy_eV": {"r2SCAN": 0.0, "HSE06": 0.0}, "band_offset_shift_eV": {"r2SCAN": null, "HSE06": null}}, {"relaxed_in": "r2SCAN", "place": "the interior of In₀.₅Ga₀.₅P", "sort": "in place of In", "height_over_the_boundary_A": 12.1, "neighbours": "4 P at 2.52 Å", "replaces_atom": 117, "counts_as_the_interface": false, "energy_eV": {"r2SCAN": 0.29}}, {"relaxed_in": "r2SCAN", "place": "the interior of In₀.₅Ga₀.₅P", "sort": "in place of Ga", "height_over_the_boundary_A": 12.1, "neighbours": "4 P at 2.54 Å", "replaces_atom": 119, "counts_as_the_interface": false, "energy_eV": {"r2SCAN": 0.15, "HSE06": 0.2}}], "change_in_an_electrons_potential_energy": {"about": "In r²SCAN, with the dopant on that lowest site: the median over the other atoms in slices of 4 Å, against the deep atoms of GaAs.", "height_over_the_boundary_A": [-29, -26, -22, -18, -13, -10, -6, -2, 2, 6, 10, 14, 18, 22, 26], "eV": [0.03, 0.01, 0.0, -0.01, 0.0, 0.02, 0.05, 0.18, 0.3, 0.24, 0.2, 0.16, 0.11, 0.07, 0.04]}, "why_null": ["For r²SCAN's shift, HSE06's shift, the lower density's shift and a shift in sites: the doped cell has a partly filled band or bent bands, so that the shift depends on where it's read."], "structures": {"about": "Cartesian positions in Å, both relaxed in r²SCAN. The doped one has the lowest site at the interface, and began from PET-MAD's relaxed structure. Atoms count from 1.", "cell": [[8.0147, 0.0, 0.0], [0.0, 8.0147, 0.0], [0.0, 0.0, 56.9266]], "boundary_z": 29.83, "clean": ["As 4.111 2.027 0.758", "As 0.104 6.034 0.758", "As 3.902 5.989 0.758", "As -0.105 1.981 0.758", "Ga 0.000 0.000 2.186", "Ga 4.007 4.008 2.186", "Ga 4.007 0.001 2.144", "Ga -0.001 4.008 2.144", "As 2.012 0.024 3.584", "As 6.020 4.031 3.584", "As 6.001 -0.023 3.584", "As 1.994 3.984 3.584", "Ga 2.003 2.004 5.021", "Ga 6.010 6.011 5.021", "Ga 2.003 6.011 4.979", "Ga 6.011 2.004 4.979", "As 4.016 2.007 6.417", "As 0.009 6.014 6.417", "As 3.998 6.009 6.417", "As -0.009 2.001 6.417", "Ga 0.000 0.000 7.835", "Ga 4.007 4.008 7.836", "Ga 4.007 0.000 7.831", "Ga -0.001 4.008 7.831", "As 2.004 0.003 9.249", "As 6.011 4.010 9.250", "As 6.010 -0.002 9.250", "As 2.002 4.005 9.250", "Ga 2.003 2.004 10.668", "Ga 6.010 6.011 10.668", "Ga 2.003 6.011 10.664", "Ga 6.011 2.004 10.664", "As 4.008 2.004 12.082", "As 0.001 6.011 12.082", "As 4.006 6.011 12.082", "As -0.001 2.004 12.082", "Ga 0.000 0.000 13.499", "Ga 4.007 4.007 13.499", "Ga 4.007 0.000 13.499", "Ga 0.000 4.007 13.499", "As 2.003 0.000 14.915", "As 6.010 4.007 14.915", "As 6.011 0.000 14.915", "As 2.004 4.007 14.915", "Ga 2.004 2.003 16.332", "Ga 6.011 6.011 16.332", "Ga 2.003 6.011 16.332", "Ga 6.011 2.004 16.332", "As 4.007 2.002 17.748", "As 0.000 6.009 17.748", "As 4.007 6.012 17.748", "As 0.000 2.004 17.748", "Ga 0.000 -0.001 19.162", "Ga 4.007 4.007 19.162", "Ga 4.007 0.000 19.167", "Ga 0.000 4.007 19.167", "As 2.001 -0.002 20.581", "As 6.008 4.006 20.581", "As 6.013 0.000 20.581", "As 2.006 4.008 20.581", "Ga 2.003 2.003 21.995", "Ga 6.011 6.011 21.995", "Ga 2.003 6.010 21.999", "Ga 6.010 2.003 22.000", "As 4.004 1.994 23.413", "As -0.003 6.001 23.413", "As 4.009 6.020 23.413", "As 0.002 2.012 23.414", "Ga -0.001 -0.001 24.809", "Ga 4.007 4.007 24.809", "Ga 4.006 0.000 24.851", "Ga -0.001 4.007 24.851", "As 1.979 -0.009 26.246", "As 5.987 3.998 26.246", "As 6.033 0.009 26.246", "As 2.026 4.016 26.246", "Ga 2.003 2.004 27.644", "Ga 6.010 6.011 27.644", "Ga 2.002 6.011 27.686", "Ga 6.010 2.003 27.686", "As 3.983 1.899 29.072", "As -0.024 5.906 29.072", "As 4.029 6.116 29.072", "As 0.022 2.108 29.071", "In -0.001 0.000 30.570", "In 4.006 4.007 30.571", "Ga 4.006 0.000 30.624", "Ga -0.001 4.007 30.624", "P 2.076 -0.110 32.015", "P 6.084 3.898 32.015", "P 5.936 0.110 32.015", "P 1.929 4.117 32.015", "In 2.003 2.004 33.413", "In 6.010 6.012 33.413", "Ga 2.002 6.011 33.458", "Ga 6.010 2.004 33.458", "P 4.082 1.916 34.856", "P 0.075 5.923 34.856", "P 3.931 6.100 34.856", "P -0.077 2.092 34.856", "In -0.001 0.000 36.274", "In 4.006 4.008 36.274", "Ga 4.006 0.000 36.279", "Ga -0.001 4.008 36.279", "P 2.088 -0.088 37.697", "P 6.095 3.919 37.697", "P 5.925 0.089 37.697", "P 1.918 4.096 37.697", "In 2.003 2.004 39.115", "In 6.010 6.011 39.115", "Ga 2.003 6.011 39.119", "Ga 6.010 2.004 39.119", "P 4.091 1.918 40.537", "P 0.084 5.926 40.537", "P 3.922 6.097 40.537", "P -0.086 2.090 40.537", "In -0.001 0.001 41.958", "In 4.007 4.008 41.958", "Ga 4.007 0.000 41.958", "Ga 0.000 4.008 41.958", "P 2.089 -0.085 43.378", "P 6.097 3.922 43.378", "P 5.924 0.086 43.378", "P 1.917 4.094 43.378", "In 2.003 2.004 44.798", "In 6.010 6.011 44.799", "Ga 2.003 6.012 44.799", "Ga 6.010 2.004 44.798", "P 4.093 1.919 46.219", "P 0.085 5.927 46.219", "P 3.921 6.096 46.219", "P -0.087 2.089 46.219", "In 0.000 0.001 47.642", "In 4.007 4.008 47.642", "Ga 4.007 0.000 47.637", "Ga 0.000 4.008 47.637", "P 2.092 -0.084 49.060", "P 6.099 3.923 49.060", "P 5.922 0.085 49.060", "P 1.915 4.093 49.060", "In 2.003 2.004 50.482", "In 6.010 6.011 50.482", "Ga 2.003 6.012 50.477", "Ga 6.010 2.004 50.477", "P 4.095 1.928 51.900", "P 0.088 5.936 51.900", "P 3.918 6.087 51.900", "P -0.089 2.080 51.900", "In -0.001 0.000 53.343", "In 4.007 4.008 53.343", "Ga 4.007 0.000 53.299", "Ga 0.000 4.008 53.299", "P 2.113 -0.073 54.741", "P 6.120 3.934 54.742", "P 5.901 0.074 54.741", "P 1.894 4.081 54.742", "In 2.003 2.004 56.186", "In 6.010 6.012 56.186", "Ga 2.003 6.011 56.133", "Ga 6.010 2.004 56.133"], "doped": ["As 4.119 2.026 0.769", "As 0.111 6.033 0.769", "As 3.908 5.987 0.769", "As -0.099 1.979 0.769", "Ga 0.006 -0.001 2.193", "Ga 4.014 4.006 2.193", "Ga 4.014 -0.001 2.149", "Ga 0.006 4.006 2.149", "As 2.020 0.022 3.588", "As 6.027 4.030 3.588", "As 6.008 -0.025 3.588", "As 2.001 3.983 3.588", "Ga 2.010 2.003 5.022", "Ga 6.018 6.010 5.022", "Ga 2.010 6.010 4.979", "Ga 6.018 2.003 4.979", "As 4.023 2.005 6.415", "As 0.016 6.013 6.415", "As 4.004 6.007 6.415", "As -0.003 2.000 6.415", "Ga 0.007 -0.001 7.830", "Ga 4.014 4.006 7.830", "Ga 4.014 -0.001 7.824", "Ga 0.007 4.006 7.825", "As 2.011 0.002 9.242", "As 6.018 4.009 9.242", "As 6.016 -0.004 9.242", "As 2.009 4.004 9.242", "Ga 2.011 2.002 10.657", "Ga 6.017 6.010 10.657", "Ga 2.011 6.010 10.652", "Ga 6.017 2.002 10.652", "As 4.015 2.003 12.070", "As 0.008 6.011 12.069", "As 4.013 6.010 12.070", "As 0.006 2.002 12.069", "Ga 0.007 -0.001 13.482", "Ga 4.014 4.006 13.482", "Ga 4.014 -0.001 13.483", "Ga 0.007 4.006 13.480", "As 2.010 -0.001 14.898", "As 6.019 4.007 14.896", "As 6.019 -0.001 14.898", "As 2.010 4.006 14.896", "Ga 2.009 2.004 16.310", "Ga 6.019 6.009 16.310", "Ga 2.009 6.009 16.310", "Ga 6.020 2.004 16.310", "As 4.014 2.005 17.721", "As 0.007 6.008 17.727", "As 4.014 6.009 17.721", "As 0.007 2.005 17.727", "Ga 0.007 -0.001 19.137", "Ga 4.015 4.007 19.137", "Ga 4.015 -0.001 19.131", "Ga 0.007 4.007 19.146", "As 2.014 -0.002 20.544", "As 6.013 4.006 20.555", "As 6.015 0.000 20.544", "As 2.016 4.007 20.555", "Ga 2.017 1.997 21.963", "Ga 6.013 6.016 21.963", "Ga 2.019 6.016 21.967", "Ga 6.011 1.997 21.967", "As 4.011 1.989 23.387", "As 0.006 6.017 23.360", "As 4.018 6.024 23.387", "As 0.008 1.997 23.361", "Ga 0.008 -0.001 24.784", "Ga 4.015 4.007 24.784", "Ga 4.015 0.000 24.840", "Ga 0.008 4.007 24.762", "As 1.982 -0.009 26.225", "As 6.028 3.999 26.169", "As 6.048 0.007 26.224", "As 2.001 4.015 26.169", "Ga 2.001 2.030 27.612", "Ga 6.026 5.983 27.612", "Ga 1.979 5.981 27.649", "Ga 6.049 2.032 27.648", "As 4.009 1.968 28.956", "As -0.026 5.917 29.075", "As 4.019 6.046 28.957", "As 0.039 2.096 29.075", "In 0.007 -0.001 30.633", "In 4.014 4.007 30.603", "Cd 4.014 0.001 30.709", "Ga 0.007 4.007 30.637", "P 1.982 -0.141 32.155", "P 6.097 3.908 32.046", "P 6.045 0.140 32.153", "P 1.931 4.106 32.046", "In 1.989 1.994 33.478", "In 6.036 6.022 33.478", "Ga 1.963 5.991 33.544", "Ga 6.063 2.023 33.543", "P 4.094 1.922 34.899", "P 0.065 5.884 34.965", "P 3.931 6.092 34.900", "P -0.055 2.131 34.965", "In 0.005 0.000 36.322", "In 4.012 4.007 36.324", "Ga 4.012 0.000 36.317", "Ga 0.004 4.008 36.402", "P 2.096 -0.089 37.746", "P 6.082 3.916 37.779", "P 5.928 0.089 37.746", "P 1.941 4.099 37.779", "In 2.013 1.995 39.170", "In 6.011 6.020 39.170", "Ga 2.016 6.019 39.178", "Ga 6.008 1.996 39.178", "P 4.095 1.911 40.600", "P 0.089 5.928 40.588", "P 3.929 6.104 40.600", "P -0.080 2.087 40.588", "In 0.005 0.000 42.006", "In 4.012 4.008 42.004", "Ga 4.012 0.000 42.018", "Ga 0.005 4.007 42.000", "P 2.091 -0.086 43.430", "P 6.103 3.921 43.423", "P 5.933 0.087 43.430", "P 1.921 4.094 43.423", "In 2.008 2.006 44.840", "In 6.017 6.009 44.840", "Ga 2.007 6.009 44.841", "Ga 6.017 2.005 44.841", "P 4.098 1.919 46.258", "P 0.091 5.924 46.260", "P 3.927 6.095 46.258", "P -0.081 2.090 46.260", "In 0.005 0.000 47.675", "In 4.013 4.007 47.676", "Ga 4.013 0.000 47.670", "Ga 0.005 4.007 47.674", "P 2.097 -0.085 49.092", "P 6.104 3.922 49.093", "P 5.928 0.085 49.091", "P 1.921 4.092 49.093", "In 2.010 2.003 50.509", "In 6.017 6.011 50.509", "Ga 2.009 6.011 50.504", "Ga 6.016 2.003 50.504", "P 4.101 1.927 51.926", "P 0.094 5.935 51.925", "P 3.925 6.086 51.926", "P -0.083 2.078 51.925", "In 0.006 -0.001 53.363", "In 4.013 4.007 53.363", "Ga 4.013 -0.001 53.318", "Ga 0.006 4.007 53.317", "P 2.119 -0.075 54.760", "P 6.127 3.933 54.759", "P 5.907 0.073 54.760", "P 1.900 4.080 54.759", "In 2.010 2.003 56.199", "In 6.017 6.010 56.199", "Ga 2.010 6.010 56.144", "Ga 6.017 2.003 56.144"]}, "run_times": ["r²SCAN relaxation in our DFT code, 23 runs (160 atoms): 186 to 718 s each on 16 vCPUs (AMD EPYC, Intel Xeon).", "search of the dopant's sites with the learned potential PET-MAD (160 atoms): 171 s on 16 vCPUs (Intel Xeon).", "r²SCAN single point in our DFT code, 12 runs (2 to 160 atoms): 6 to 110 s each on 16 vCPUs (AMD EPYC).", "r²SCAN single point in our DFT code, 17 runs (160 atoms): 210 to 508 s each on 32 vCPUs (AMD EPYC).", "r²SCAN relaxation in our DFT code, 5 runs (160 to 320 atoms): 185 to 507 s each on 32 vCPUs (AMD EPYC).", "r²SCAN single point in our DFT code, 5 runs (160 to 320 atoms): 413 to 650 s each on 60 vCPUs (AMD EPYC, Intel Xeon).", "HSE06 single point in our DFT code, 10 runs (160 atoms): 162 to 240 s each on 32 vCPUs (AMD EPYC).", "r²SCAN band edges of a bulk crystal in our DFT code, 4 runs (2 to 8 atoms): 2 to 15 s each on 16 vCPUs (AMD EPYC).", "HSE06 band edges of a bulk crystal in our DFT code, 2 runs (2 to 8 atoms): 8 to 30 s each on 16 vCPUs (AMD EPYC)."]}